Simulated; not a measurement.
{"formula": "Np2TcIr3P4", "space_group": "P-4m2", "property": "plasma frequency and Fermi velocity", "method": {"name": "r²SCAN", "program": "The DFT code and BoltzTraP2 26.3.1", "known_error": "In our tests on 28 metals, its plasma frequencies missed the measured ones by 13% in the median and were mostly too high, most of all in the magnets Fe and FeSn, at 1.7 and 2.6 times the measured."}, "notes": ["BoltzTraP2 interpolated the bands from 3552 irreducible k-points. The sums over the Fermi surface are at 300 K, without spin–orbit coupling, averaged over magnetic domains. The plasma frequency is Drude's, unscreened. All electrons are taken to have one mean free path λ, which isn't calculated. Correlations that make electrons heavier are left out.", "In reality an actinide's 5f bands are much changed by spin–orbit coupling and by correlation, which are left out, so these figures are only a rough guide wherever those bands reach the Fermi level.", "These are the figures of the magnetic order that is given, and can change much with that order.", "The remaining notes are on the crystal's structure and ground state.", "A partly filled 5f shell has several states in r²SCAN, and a calculation can end in one that is up to 0.1 eV per atom above the lowest, with another gap and another ranking of the magnetic orders. In our tests, r²SCAN's volumes for metals with moments on uranium, plutonium or americium ran from 6% too small to 15% too large.", "The ground state's moments on neptunium are the spins alone, without the orbital moments that spin–orbit coupling brings. The real moments on neptunium, and their order, may be quite different, and in many such metals they vanish.", "DFT can miss strong correlation in the 5f bands of neptunium, so the real states at the Fermi level may be quite different.", "r²SCAN can give a metal moments that are too large, or that the real one lacks, and can choose the wrong order."], "caution": "The crystal's structure or ground state is in some doubt; see the notes after the results.", "values": {"plasma_frequency_eV": 2.75, "rms_fermi_velocity_1e5_m_per_s": 3.76, "resistivity_times_mean_free_path_1e-16_ohm_m2": 26.5, "lowest_plasma_frequency_eV": 1.33, "highest_plasma_frequency_eV": 3.23, "resistivity_times_mean_free_path_along_best_axis_1e-16_ohm_m2": 19.6, "resistivity_times_mean_free_path_along_worst_axis_1e-16_ohm_m2": 89.1}, "structure": {"cell": {"a": 4.193, "c": 9.348}, "sites": [["Np", "2g", 0, 0.5, 0.2607], ["Tc", "1a", 0, 0, 0], ["Ir", "1b", 0.5, 0.5, 0], ["Ir", "2g", 0, 0.5, 0.6138], ["P", "1c", 0.5, 0.5, 0.5], ["P", "1d", 0, 0, 0.5], ["P", "2g", 0, 0.5, 0.8708]], "relaxed_in": "r²SCAN", "starting_structure": "a calculated one from the Alexandria database"}, "ground_state": {"method": "r²SCAN", "program": "dft", "energy_above_hull_meV_per_atom": 0, "magnetic_order": "antiferromagnetic"}, "notes_on_the_results": {"notes": ["The plasma frequency is 3.23 eV in the ab plane and 1.33 along c, with a root mean square of 2.75. On their own k-mesh, these sums have 0.34 states per eV and atom at the Fermi level.", "The resistivity times λ is 19.6 × 10⁻¹⁶ Ω m² in the ab plane and 89.1 along c, with a harmonic mean of 26.5.", "The remaining notes are on the crystal's structure and ground state.", "In its magnetic order, a distortion strains the crystal by up to 0.3% and shifts atoms by up to 0.02 Å, which is averaged out in the structure that is given."]}, "run_times": {"this_property": ["r²SCAN single point with band energies, 18 runs (20 atoms, 300 k-points, spin-polarised): from 4.6 min (bands at 65 k-points) to 33 min (bands at 444 k-points) on 16 vCPUs, summing to 3.0 h.", "BoltzTraP2, band interpolation and Boltzmann transport, 4 runs (20 atoms, 22 bands): from 5 s (456 irreducible k-points) to 10 s (1,254 irreducible k-points) on 4 vCPUs (AMD EPYC), summing to 27 s.", "BoltzTraP2, band interpolation and Boltzmann transport (20 atoms, 22 bands, 3,552 irreducible k-points): 46 s on 32 vCPUs (AMD EPYC).", "Together these used 49 vCPU-hours."]}}